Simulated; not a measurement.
{"series": "Loss of X from Zr(NMe2)3X as a radical, in the gas", "what_changes": "the ligand X", "about": "These values are gathered from the members' own records, and the series may have further members that aren't given here. A pair of members is compared in the methods that have both. The methods disagree on it if two put it in opposite orders, each by more than any stated margin, and it's otherwise too close to tell if one is within that margin. Signs are counted likewise. A percentage is null where the mean size is within the margin. Agreement between methods doesn't show that they're right.", "quantities": [{"quantity": "the reaction's enthalpy at 298 K, in kJ/mol", "methods_and_checks": ["Single points, in Gaussian bases, on PBE0-D3(BJ) structures, with shared vibrational and spin–orbit terms. CCSD(T) is in a triple-zeta basis, with MP2's correction to quadruple zeta. A member may never have been made. The check that follows covers only the members that are marked as within it. On 30 measured transition metals' bond enthalpies (nearly all to F, Cl or methyl, and none of them to Zr or Hf), ωB97M-V is off by a mean of 18 kJ/mol (4.8%), and passes the marks that were set beforehand."], "members": [{"member": "ZrCp(NMe2)3 (X = Cp)", "ωB97M-V": 412.0, "PBE0-D3(BJ)": 391.7, "r²SCAN-D4": 379.6, "ωB97M(2)": 418.3, "CCSD(T)": 412.0}, {"member": "Zr(allyl)(NMe2)3 (X = allyl, allyl)", "note": "The DFT code warned of allyl in CCSD(T) (reference not lowest), so that method's value is less sure.", "ωB97M-V": 275.2, "PBE0-D3(BJ)": 257.7, "r²SCAN-D4": 246.0, "ωB97M(2)": 276.2, "CCSD(T)": 270.4}, {"member": "ZrH(NMe2)3 (X = H)", "ωB97M-V": 329.4, "PBE0-D3(BJ)": 308.4, "r²SCAN-D4": 311.8, "ωB97M(2)": 324.1, "CCSD(T)": 324.7}, {"member": "ZrMe(NMe2)3 (X = Me)", "ωB97M-V": 314.2, "PBE0-D3(BJ)": 297.9, "r²SCAN-D4": 284.3, "ωB97M(2)": 310.4, "CCSD(T)": 305.8}, {"member": "ZrEt(NMe2)3 (X = Et)", "ωB97M-V": 288.3, "PBE0-D3(BJ)": 271.4, "r²SCAN-D4": 257.2, "ωB97M(2)": 286.6, "CCSD(T)": 284.7}, {"member": "Zr(nPr)(NMe2)3 (X = nPr, propyl)", "ωB97M-V": 294.8, "PBE0-D3(BJ)": 277.2, "r²SCAN-D4": 262.8, "ωB97M(2)": 292.8, "CCSD(T)": 291.3}, {"member": "Zr(iPr)(NMe2)3 (X = iPr, isopropyl)", "ωB97M-V": 271.1, "PBE0-D3(BJ)": 253.1, "r²SCAN-D4": 238.6, "ωB97M(2)": 271.2, "CCSD(T)": 271.4}, {"member": "Zr(nBu)(NMe2)3 (X = nBu, butyl)", "ωB97M-V": 296.3, "PBE0-D3(BJ)": 278.6, "r²SCAN-D4": 264.1, "ωB97M(2)": 294.2, "CCSD(T)": 292.9}, {"member": "Zr(iBu)(NMe2)3 (X = iBu, isobutyl)", "ωB97M-V": 299.0, "PBE0-D3(BJ)": 280.9, "r²SCAN-D4": 266.9, "ωB97M(2)": 297.0, "CCSD(T)": 295.4}, {"member": "Zr(tBu)(NMe2)3 (X = tBu, tert-butyl)", "ωB97M-V": 262.8, "PBE0-D3(BJ)": 242.1, "r²SCAN-D4": 227.7, "ωB97M(2)": 263.9, "CCSD(T)": 265.3}, {"member": "Zr(CH2tBu)(NMe2)3 (X = CH2tBu, neopentyl)", "ωB97M-V": 301.4, "PBE0-D3(BJ)": 282.4, "r²SCAN-D4": 267.5, "ωB97M(2)": 298.4, "CCSD(T)": 296.8}, {"member": "Zr(CH2SiMe3)(NMe2)3 (X = CH2SiMe3, trimethylsilylmethyl)", "ωB97M-V": 327.7, "PBE0-D3(BJ)": 311.9, "r²SCAN-D4": 296.4, "ωB97M(2)": 325.4, "CCSD(T)": 323.2}, {"member": "Zr(CH2Ph)(NMe2)3 (X = CH2Ph, benzyl)", "ωB97M-V": 283.3, "PBE0-D3(BJ)": 267.3, "r²SCAN-D4": 254.6, "ωB97M(2)": 284.4, "CCSD(T)": 281.1}, {"member": "Zr(CF3)(NMe2)3 (X = CF3, trifluoromethyl)", "ωB97M-V": 348.7, "PBE0-D3(BJ)": 317.8, "r²SCAN-D4": 314.6, "ωB97M(2)": 342.7, "CCSD(T)": 339.9}, {"member": "Zr(vinyl)(NMe2)3 (X = vinyl, vinyl)", "ωB97M-V": 351.6, "PBE0-D3(BJ)": 334.5, "r²SCAN-D4": 321.3, "ωB97M(2)": 350.9, "CCSD(T)": 346.9}, {"member": "ZrPh(NMe2)3 (X = Ph)", "ωB97M-V": 361.6, "PBE0-D3(BJ)": 343.0, "r²SCAN-D4": 327.4, "ωB97M(2)": 363.0, "CCSD(T)": 359.1}, {"member": "Zr(SiH3)(NMe2)3 (X = SiH3, silyl)", "ωB97M-V": 285.4, "PBE0-D3(BJ)": 274.2, "r²SCAN-D4": 262.8, "ωB97M(2)": 283.0, "CCSD(T)": 281.7}, {"member": "Zr(SiMe3)(NMe2)3 (X = SiMe3, trimethylsilyl)", "ωB97M-V": 270.6, "PBE0-D3(BJ)": 255.0, "r²SCAN-D4": 241.4, "ωB97M(2)": 267.5, "CCSD(T)": 269.1}, {"member": "Zr(SiCl3)(NMe2)3 (X = SiCl3, trichlorosilyl)", "ωB97M-V": 330.3, "PBE0-D3(BJ)": 316.1, "r²SCAN-D4": 300.9, "ωB97M(2)": 330.8, "CCSD(T)": 328.6}, {"member": "Zr(GeH3)(NMe2)3 (X = GeH3, germyl)", "ωB97M-V": 281.2, "PBE0-D3(BJ)": 276.3, "r²SCAN-D4": 269.1, "ωB97M(2)": 286.4, "CCSD(T)": 288.7}, {"member": "ZrF(NMe2)3 (X = F)", "ωB97M-V": 664.0, "PBE0-D3(BJ)": 643.1, "r²SCAN-D4": 654.1, "ωB97M(2)": 658.5, "CCSD(T)": 655.6}, {"member": "ZrCl(NMe2)3 (X = Cl)", "ωB97M-V": 531.8, "PBE0-D3(BJ)": 520.0, "r²SCAN-D4": 524.5, "ωB97M(2)": 528.4, "CCSD(T)": 521.7}, {"member": "ZrBr(NMe2)3 (X = Br)", "ωB97M-V": 459.0, "PBE0-D3(BJ)": 457.5, "r²SCAN-D4": 461.7, "ωB97M(2)": 467.9, "CCSD(T)": 465.0}, {"member": "ZrI(NMe2)3 (X = I)", "ωB97M-V": 382.0, "PBE0-D3(BJ)": 384.4, "r²SCAN-D4": 383.0, "ωB97M(2)": 395.6, "CCSD(T)": 392.4}, {"member": "Zr(NCO)(NMe2)3 (X = NCO, isocyanato)", "ωB97M-V": 528.3, "PBE0-D3(BJ)": 518.5, "r²SCAN-D4": 512.3, "ωB97M(2)": 532.6, "CCSD(T)": 526.7}, {"member": "Zr(NH2)(NMe2)3 (X = NH2, amido)", "ωB97M-V": 421.8, "PBE0-D3(BJ)": 403.0, "r²SCAN-D4": 395.2, "ωB97M(2)": 419.5, "CCSD(T)": 413.8}, {"member": "Zr(NHMe)(NMe2)3 (X = NHMe, methylamido)", "ωB97M-V": 388.2, "PBE0-D3(BJ)": 370.3, "r²SCAN-D4": 360.0, "ωB97M(2)": 388.6, "CCSD(T)": 386.2}, {"member": "Zr(NHEt)(NMe2)3 (X = NHEt, ethylamido)", "ωB97M-V": 391.1, "PBE0-D3(BJ)": 373.4, "r²SCAN-D4": 363.2, "ωB97M(2)": 392.3, "CCSD(T)": 390.9}, {"member": "Zr(NHiPr)(NMe2)3 (X = NHiPr, isopropylamido)", "ωB97M-V": 399.3, "PBE0-D3(BJ)": 380.2, "r²SCAN-D4": 370.1, "ωB97M(2)": 399.5, "CCSD(T)": 398.0}, {"member": "Zr(NHtBu)(NMe2)3 (X = NHtBu, tert-butylamido)", "ωB97M-V": 402.8, "PBE0-D3(BJ)": 383.1, "r²SCAN-D4": 372.7, "ωB97M(2)": 402.9, "CCSD(T)": 401.1}, {"member": "Zr(NMe2)4 (X = NMe2, dimethylamido)", "ωB97M-V": 367.7, "PBE0-D3(BJ)": 350.6, "r²SCAN-D4": 339.1, "ωB97M(2)": 370.3, "CCSD(T)": 369.7}, {"member": "Zr(NMe2)3(NEtMe) (X = NEtMe, ethylmethylamido)", "ωB97M-V": 370.8, "PBE0-D3(BJ)": 352.5, "r²SCAN-D4": 341.5, "ωB97M(2)": 373.4, "CCSD(T)": 373.6}, {"member": "Zr(NMe2)3(NEt2) (X = NEt2, diethylamido)", "ωB97M-V": 369.6, "PBE0-D3(BJ)": 351.0, "r²SCAN-D4": 339.6, "ωB97M(2)": 372.4, "CCSD(T)": 373.5}, {"member": "Zr(NMe2)3(NiPr2) (X = NiPr2, diisopropylamido)", "ωB97M-V": 374.2, "PBE0-D3(BJ)": 354.3, "r²SCAN-D4": 340.7, "ωB97M(2)": 375.3}, {"member": "Zr(NMe2)3(NSi2H6) (X = NSi2H6, disilylamido)", "ωB97M-V": 472.7, "PBE0-D3(BJ)": 455.4, "r²SCAN-D4": 439.8, "ωB97M(2)": 476.4, "CCSD(T)": 476.5}, {"member": "Zr(NMe2)3(hmds) (X = hmds, bis(trimethylsilyl)amido)", "ωB97M-V": 467.5, "PBE0-D3(BJ)": 448.1, "r²SCAN-D4": 428.5, "ωB97M(2)": 467.8}, {"member": "Zr(NMe2)3(OH) (X = OH, hydroxo)", "ωB97M-V": 534.5, "PBE0-D3(BJ)": 512.4, "r²SCAN-D4": 513.5, "ωB97M(2)": 532.6, "CCSD(T)": 528.6}, {"member": "Zr(NMe2)3(OMe) (X = OMe, methoxo)", "ωB97M-V": 479.6, "PBE0-D3(BJ)": 456.9, "r²SCAN-D4": 453.1, "ωB97M(2)": 482.6, "CCSD(T)": 483.9}, {"member": "Zr(NMe2)3(OEt) (X = OEt, ethoxo)", "ωB97M-V": 481.6, "PBE0-D3(BJ)": 458.8, "r²SCAN-D4": 454.6, "ωB97M(2)": 485.3, "CCSD(T)": 488.0}, {"member": "Zr(NMe2)3(OiPr) (X = OiPr, isopropoxo)", "ωB97M-V": 492.2, "PBE0-D3(BJ)": 469.4, "r²SCAN-D4": 464.5, "ωB97M(2)": 494.8, "CCSD(T)": 496.7}, {"member": "Zr(NMe2)3(OtBu) (X = OtBu, tert-butoxo)", "ωB97M-V": 496.0, "PBE0-D3(BJ)": 472.9, "r²SCAN-D4": 467.6, "ωB97M(2)": 498.8, "CCSD(T)": 500.9}, {"member": "Zr(NMe2)3(OCH2CF3) (X = OCH2CF3, 2,2,2-trifluoroethoxo)", "ωB97M-V": 503.9, "PBE0-D3(BJ)": 479.2, "r²SCAN-D4": 476.6, "ωB97M(2)": 506.0, "CCSD(T)": 508.2}, {"member": "Zr(NMe2)3(OPh) (X = OPh, phenoxo)", "ωB97M-V": 427.5, "PBE0-D3(BJ)": 410.3, "r²SCAN-D4": 403.8, "ωB97M(2)": 430.0, "CCSD(T)": 427.2}, {"member": "Zr(NMe2)3(OSiH3) (X = OSiH3, siloxo)", "ωB97M-V": 566.7, "PBE0-D3(BJ)": 545.0, "r²SCAN-D4": 541.7, "ωB97M(2)": 570.3, "CCSD(T)": 571.3}, {"member": "Zr(NMe2)3(SH) (X = SH, sulfanyl)", "ωB97M-V": 405.7, "PBE0-D3(BJ)": 396.7, "r²SCAN-D4": 394.5, "ωB97M(2)": 405.7, "CCSD(T)": 400.2}, {"member": "Zr(NMe2)3(SMe) (X = SMe, methanethiolato)", "ωB97M-V": 372.7, "PBE0-D3(BJ)": 363.2, "r²SCAN-D4": 359.4, "ωB97M(2)": 374.1, "CCSD(T)": 371.3}, {"member": "Zr(NMe2)3(StBu) (X = StBu, tert-butanethiolato)", "ωB97M-V": 381.9, "PBE0-D3(BJ)": 371.4, "r²SCAN-D4": 366.3, "ωB97M(2)": 382.7, "CCSD(T)": 380.4}, {"member": "Zr(NMe2)3(O2CH) (X = O2CH, formato)", "note": "CCSD(T) is unsure for O2CH, whose T1 diagnostic is 0.050. The DFT code warned of O2CH in CCSD(T) (other roots, reference not lowest), so that method's value is less sure.", "ωB97M-V": 558.0, "PBE0-D3(BJ)": 519.8, "r²SCAN-D4": 504.5, "ωB97M(2)": 555.0, "CCSD(T)": 558.3}, {"member": "Zr(NMe2)3(OAc) (X = OAc, acetato)", "note": "The DFT code warned of OAc in CCSD(T) (other roots, reference not lowest), so that method's value is less sure.", "ωB97M-V": 556.6, "PBE0-D3(BJ)": 518.9, "r²SCAN-D4": 505.4, "ωB97M(2)": 551.1, "CCSD(T)": 552.9}, {"member": "Zr(NMe2)3(acac) (X = acac, acetylacetonato)", "ωB97M-V": 511.8, "PBE0-D3(BJ)": 489.3, "r²SCAN-D4": 489.6, "ωB97M(2)": 511.8, "CCSD(T)": 508.2}, {"member": "Zr(NMe2)3(hfac) (X = hfac, hexafluoroacetylacetonato)", "ωB97M-V": 535.6, "PBE0-D3(BJ)": 518.4, "r²SCAN-D4": 520.4, "ωB97M(2)": 537.6}, {"member": "Zr(NMe2)3(Me-amd) (X = Me-amd, N,N'-dimethylacetamidinato)", "note": "The DFT code warned of Me-amd in CCSD(T) (reference not lowest), so that method's value is less sure.", "ωB97M-V": 449.5, "PBE0-D3(BJ)": 426.7, "r²SCAN-D4": 414.4, "ωB97M(2)": 452.6, "CCSD(T)": 450.2}, {"member": "Zr(NMe2)3(iPr-amd) (X = iPr-amd, N,N'-diisopropylacetamidinato)", "ωB97M-V": 461.6, "PBE0-D3(BJ)": 438.0, "r²SCAN-D4": 421.6, "ωB97M(2)": 462.3}, {"member": "Zr(NMe2)3(dmae) (X = dmae, 2-dimethylaminoethoxo)", "ωB97M-V": 521.1, "PBE0-D3(BJ)": 480.9, "r²SCAN-D4": 465.1, "ωB97M(2)": 522.3, "CCSD(T)": 530.1}, {"member": "Zr(NMe2)3(dmp) (X = dmp, 3-dimethylaminopropyl)", "ωB97M-V": 346.6, "PBE0-D3(BJ)": 324.4, "r²SCAN-D4": 308.1, "ωB97M(2)": 345.3, "CCSD(T)": 345.4}], "agreement": {"margin": 4.0, "all methods": {"on_each_member's_sign": {"agree": 55, "disagree": 0}, "on_each_pair's_order": {"agree": 1393, "disagree": 31, "too_close_to_tell": 61}}, "PBE0-D3(BJ) against ωB97M-V": {"on_each_member's_sign": {"agree": 55, "disagree": 0}, "on_each_pair's_order": {"agree": 1420, "disagree": 8, "too_close_to_tell": 57}, "mean_difference": -18.6, "mean_absolute_difference_as_percent_of_the_mean_size": 4.6, "mean_absolute_difference_in_changes_between_members_as_percent_of_their_mean_size": 6.8}, "r²SCAN-D4 against ωB97M-V": {"on_each_member's_sign": {"agree": 55, "disagree": 0}, "on_each_pair's_order": {"agree": 1409, "disagree": 24, "too_close_to_tell": 52}, "mean_difference": -27.5, "mean_absolute_difference_as_percent_of_the_mean_size": 6.8, "mean_absolute_difference_in_changes_between_members_as_percent_of_their_mean_size": 10.7}, "ωB97M(2) against ωB97M-V": {"on_each_member's_sign": {"agree": 55, "disagree": 0}, "on_each_pair's_order": {"agree": 1442, "disagree": 1, "too_close_to_tell": 42}, "mean_difference": 0.558, "mean_absolute_difference_as_percent_of_the_mean_size": 0.7, "mean_absolute_difference_in_changes_between_members_as_percent_of_their_mean_size": 3.4}, "CCSD(T) against ωB97M-V": {"on_each_member's_sign": {"agree": 51, "disagree": 0}, "on_each_pair's_order": {"agree": 1230, "disagree": 3, "too_close_to_tell": 42}, "mean_difference": -0.871, "mean_absolute_difference_as_percent_of_the_mean_size": 1.0, "mean_absolute_difference_in_changes_between_members_as_percent_of_their_mean_size": 4.8}}}, {"quantity": "the length of the bond that breaks, in Å", "methods_and_checks": ["Relaxed in PBE0-D3(BJ), in the DFT code. On 33 measured gas-phase bond lengths, PBE0-D3(BJ) is off by a mean of 0.009 Å (0.5%), and passes the marks that were set beforehand."], "members": [{"member": "ZrH(NMe2)3 (X = H)", "PBE0-D3(BJ)": 1.895}, {"member": "ZrMe(NMe2)3 (X = Me)", "PBE0-D3(BJ)": 2.263}, {"member": "ZrEt(NMe2)3 (X = Et)", "PBE0-D3(BJ)": 2.265}, {"member": "Zr(nPr)(NMe2)3 (X = nPr, propyl)", "PBE0-D3(BJ)": 2.272}, {"member": "Zr(iPr)(NMe2)3 (X = iPr, isopropyl)", "PBE0-D3(BJ)": 2.273}, {"member": "Zr(nBu)(NMe2)3 (X = nBu, butyl)", "PBE0-D3(BJ)": 2.271}, {"member": "Zr(iBu)(NMe2)3 (X = iBu, isobutyl)", "PBE0-D3(BJ)": 2.27}, {"member": "Zr(tBu)(NMe2)3 (X = tBu, tert-butyl)", "PBE0-D3(BJ)": 2.288}, {"member": "Zr(CH2tBu)(NMe2)3 (X = CH2tBu, neopentyl)", "PBE0-D3(BJ)": 2.276}, {"member": "Zr(CH2SiMe3)(NMe2)3 (X = CH2SiMe3, trimethylsilylmethyl)", "PBE0-D3(BJ)": 2.268}, {"member": "Zr(CH2Ph)(NMe2)3 (X = CH2Ph, benzyl)", "PBE0-D3(BJ)": 2.297}, {"member": "Zr(CF3)(NMe2)3 (X = CF3, trifluoromethyl)", "PBE0-D3(BJ)": 2.346}, {"member": "Zr(vinyl)(NMe2)3 (X = vinyl, vinyl)", "PBE0-D3(BJ)": 2.258}, {"member": "ZrPh(NMe2)3 (X = Ph)", "PBE0-D3(BJ)": 2.27}, {"member": "Zr(SiH3)(NMe2)3 (X = SiH3, silyl)", "PBE0-D3(BJ)": 2.776}, {"member": "Zr(SiMe3)(NMe2)3 (X = SiMe3, trimethylsilyl)", "PBE0-D3(BJ)": 2.772}, {"member": "Zr(SiCl3)(NMe2)3 (X = SiCl3, trichlorosilyl)", "PBE0-D3(BJ)": 2.754}, {"member": "Zr(GeH3)(NMe2)3 (X = GeH3, germyl)", "PBE0-D3(BJ)": 2.786}, {"member": "ZrF(NMe2)3 (X = F)", "PBE0-D3(BJ)": 1.947}, {"member": "ZrCl(NMe2)3 (X = Cl)", "PBE0-D3(BJ)": 2.417}, {"member": "ZrBr(NMe2)3 (X = Br)", "PBE0-D3(BJ)": 2.574}, {"member": "ZrI(NMe2)3 (X = I)", "PBE0-D3(BJ)": 2.801}, {"member": "Zr(NCO)(NMe2)3 (X = NCO, isocyanato)", "PBE0-D3(BJ)": 2.102}, {"member": "Zr(NH2)(NMe2)3 (X = NH2, amido)", "PBE0-D3(BJ)": 2.07}, {"member": "Zr(NHMe)(NMe2)3 (X = NHMe, methylamido)", "PBE0-D3(BJ)": 2.052}, {"member": "Zr(NHEt)(NMe2)3 (X = NHEt, ethylamido)", "PBE0-D3(BJ)": 2.063}, {"member": "Zr(NHiPr)(NMe2)3 (X = NHiPr, isopropylamido)", "PBE0-D3(BJ)": 2.057}, {"member": "Zr(NHtBu)(NMe2)3 (X = NHtBu, tert-butylamido)", "PBE0-D3(BJ)": 2.055}, {"member": "Zr(NMe2)4 (X = NMe2, dimethylamido)", "PBE0-D3(BJ)": 2.056}, {"member": "Zr(NMe2)3(NEtMe) (X = NEtMe, ethylmethylamido)", "PBE0-D3(BJ)": 2.048}, {"member": "Zr(NMe2)3(NEt2) (X = NEt2, diethylamido)", "PBE0-D3(BJ)": 2.051}, {"member": "Zr(NMe2)3(NiPr2) (X = NiPr2, diisopropylamido)", "PBE0-D3(BJ)": 2.047}, {"member": "Zr(NMe2)3(NSi2H6) (X = NSi2H6, disilylamido)", "PBE0-D3(BJ)": 2.117}, {"member": "Zr(NMe2)3(hmds) (X = hmds, bis(trimethylsilyl)amido)", "PBE0-D3(BJ)": 2.09}, {"member": "Zr(NMe2)3(OH) (X = OH, hydroxo)", "PBE0-D3(BJ)": 1.956}, {"member": "Zr(NMe2)3(OMe) (X = OMe, methoxo)", "PBE0-D3(BJ)": 1.944}, {"member": "Zr(NMe2)3(OEt) (X = OEt, ethoxo)", "PBE0-D3(BJ)": 1.946}, {"member": "Zr(NMe2)3(OiPr) (X = OiPr, isopropoxo)", "PBE0-D3(BJ)": 1.945}, {"member": "Zr(NMe2)3(OtBu) (X = OtBu, tert-butoxo)", "PBE0-D3(BJ)": 1.941}, {"member": "Zr(NMe2)3(OCH2CF3) (X = OCH2CF3, 2,2,2-trifluoroethoxo)", "PBE0-D3(BJ)": 1.978}, {"member": "Zr(NMe2)3(OPh) (X = OPh, phenoxo)", "PBE0-D3(BJ)": 1.984}, {"member": "Zr(NMe2)3(OSiH3) (X = OSiH3, siloxo)", "PBE0-D3(BJ)": 1.986}, {"member": "Zr(NMe2)3(SH) (X = SH, sulfanyl)", "PBE0-D3(BJ)": 2.513}, {"member": "Zr(NMe2)3(SMe) (X = SMe, methanethiolato)", "PBE0-D3(BJ)": 2.493}, {"member": "Zr(NMe2)3(StBu) (X = StBu, tert-butanethiolato)", "PBE0-D3(BJ)": 2.495}]}]}